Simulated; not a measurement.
{"formula": "C7H9BrCuN", "space_group": "C2/c", "property": "electric field gradients and quadrupole couplings", "method": {"name": "r²SCAN+rVV10", "program": "dft", "known_error": "In our tests on 74 crystals, 83 quadrupole couplings of various elements lay typically 10% from the measured ones, and within 25% four times in five, though small ones can be far off."}, "notes": ["The gradients are for atoms at rest. Vzz is the tensor's principal value of largest size. A coupling is the size of eQVzz/h, for the isotope's tabulated quadrupole moment Q (Stone, IAEA, INDC(NDS)-0833, 2021). A site's number counts its element's sites in the structure's order.", "Our tests had no ²H, and no ¹⁴N in a molecule. Where water or a CH₃, NH₃ or NH₄ group turns, a measured coupling is an average, and can be far smaller.", "The remaining notes are on the crystal's structure and ground state.", "r²SCAN binds monovalent Cu in halides too weakly against divalent Cu and the metal, by 0.3 to 0.5 eV for each Cu atom in our tests against measurement. So it makes the real CuCl, CuBr and CuI unstable, and halides with less Cu too stable.", "r²SCAN+rVV10 puts Cu's and Ag's filled d levels too high, so such a compound's gap is typically 0.6 to 1.1 eV too narrow, and can close."], "caution": "Some of these results are doubtful; see the notes after them.", "values": {"sites": {"N": {"Vzz_1e21_V_per_m2": -6.79, "asymmetry": 0.25, "isotope": "14N", "quadrupole_coupling_size_MHz": 3.36, "highest_NQR_line_MHz": 2.73}, "H1": {"Vzz_1e21_V_per_m2": 2.82, "asymmetry": 0.04, "isotope": "2H", "quadrupole_coupling_size_MHz": 0.195, "highest_NQR_line_MHz": 0.149}, "H2": {"Vzz_1e21_V_per_m2": 2.76, "asymmetry": 0.03, "isotope": "2H", "quadrupole_coupling_size_MHz": 0.191, "highest_NQR_line_MHz": 0.144}, "H3": {"Vzz_1e21_V_per_m2": 2.81, "asymmetry": 0.09, "isotope": "2H", "quadrupole_coupling_size_MHz": 0.194, "highest_NQR_line_MHz": 0.15}, "H4": {"Vzz_1e21_V_per_m2": 2.74, "asymmetry": 0.08, "isotope": "2H", "quadrupole_coupling_size_MHz": 0.189, "highest_NQR_line_MHz": 0.146}, "H5": {"Vzz_1e21_V_per_m2": 2.79, "asymmetry": 0.04, "isotope": "2H", "quadrupole_coupling_size_MHz": 0.193, "highest_NQR_line_MHz": 0.146}, "H6": {"Vzz_1e21_V_per_m2": 2.72, "asymmetry": 0.03, "isotope": "2H", "quadrupole_coupling_size_MHz": 0.188, "highest_NQR_line_MHz": 0.143}, "H7": {"Vzz_1e21_V_per_m2": 2.84, "asymmetry": 0.06, "isotope": "2H", "quadrupole_coupling_size_MHz": 0.196, "highest_NQR_line_MHz": 0.15}, "H8": {"Vzz_1e21_V_per_m2": 2.7, "asymmetry": 0.04, "isotope": "2H", "quadrupole_coupling_size_MHz": 0.187, "highest_NQR_line_MHz": 0.142}, "H9": {"Vzz_1e21_V_per_m2": 2.73, "asymmetry": 0.05, "isotope": "2H", "quadrupole_coupling_size_MHz": 0.189, "highest_NQR_line_MHz": 0.144}, "Cu": {"Vzz_1e21_V_per_m2": -6.17, "asymmetry": 0.31, "Vzz_axis": "towards a neighbouring N", "isotope": "63Cu", "quadrupole_coupling_size_MHz": 32.8, "highest_NQR_line_MHz": 16.7}, "C1": {"Vzz_1e21_V_per_m2": -2.17, "asymmetry": 0.98}, "C2": {"Vzz_1e21_V_per_m2": 2.48, "asymmetry": 0.93}, "C3": {"Vzz_1e21_V_per_m2": 3.03, "asymmetry": 0.27}, "C4": {"Vzz_1e21_V_per_m2": 3.17, "asymmetry": 0.23}, "C5": {"Vzz_1e21_V_per_m2": 0.8, "asymmetry": 0.52}, "C6": {"Vzz_1e21_V_per_m2": 3.09, "asymmetry": 0.16}, "C7": {"Vzz_1e21_V_per_m2": 0.83, "asymmetry": 0.56}, "Br": {"Vzz_1e21_V_per_m2": -18.3, "asymmetry": 0.47, "isotope": "79Br", "quadrupole_coupling_size_MHz": 137, "highest_NQR_line_MHz": 70.9}}}, "structure": {"cell": {"a": 13.174, "b": 14.903, "c": 7.913, "beta": 100.19}, "sites": [["N", "8f", 0.0973, 0.1874, 0.0525], ["H", "8f", 0.1116, 0.407, 0.3422], ["H", "8f", 0.0768, 0.3143, 0.5635], ["H", "8f", 0.0951, 0.2472, 0.287], ["H", "8f", 0.105, 0.1388, 0.8108], ["H", "8f", 0.0857, 0.4788, 0.1612], ["H", "8f", 0.2098, 0.3364, 0.6281], ["H", "8f", 0.163, 0.4201, 0.8887], ["H", "8f", 0.2138, 0.4495, 0.2478], ["H", "8f", 0.165, 0.2242, 0.5891], ["Cu", "8f", 0.0532, 0.0698, 0.1275], ["C", "8f", 0.1058, 0.2595, 0.1562], ["C", "8f", 0.1116, 0.1986, 0.8904], ["C", "8f", 0.1272, 0.345, 0.1024], ["C", "8f", 0.1348, 0.2811, 0.8244], ["C", "8f", 0.1347, 0.424, 0.2205], ["C", "8f", 0.1428, 0.3548, 0.9337], ["C", "8f", 0.1482, 0.2892, 0.6414], ["Br", "8f", 0.1326, 0.0396, 0.4344]], "relaxed_in": "r²SCAN+rVV10", "starting_structure": "a measured one from the Crystallography Open Database"}, "ground_state": {"method": "r²SCAN+rVV10", "program": "dft", "energy_above_hull_meV_per_atom": 156, "magnetic_order": "none"}, "notes_on_the_results": {"notes": ["By Löwdin's projections, Cu's d orbitals hold 9.85 electrons, and dxy + dx²−y² − (dxz + dyz)/2 − dz² is +0.03, with z along the axis of Vzz. These counts move charge from anions to cations, so they compare only between sites with like neighbours, and to about 0.03 electron. A positive imbalance makes Vzz more positive, but uneven p orbitals, which aren't counted, often outweigh it.", "Where the asymmetry is near 1, Vzz's sign and axis say little.", "The remaining notes are on the crystal's structure and ground state.", "Its volume ends 9% smaller than in the measured structure from which it began. The calculation leaves out thermal and zero-point expansion."]}, "run_times": {"this_property": ["r²SCAN+rVV10 single point with electric field gradients (76 atoms, 60 k-points): 33 s on 16 vCPUs (AMD EPYC).", "r²SCAN+rVV10 single point (76 atoms, 60 k-points): 56 s on 16 vCPUs (AMD EPYC).", "Together these used 24 vCPU-minutes."]}}